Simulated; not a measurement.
{"fragment": "cyclo[C(CHC)CHCHCHCHCH]", "formula": "C8H6", "face": "Mo(111)", "about": "Part of a network of reactions for the thermal atomic layer deposition of Mo on itself. The slab was cut from the crystal at rev-vdW-DF2's lattice (a = 3.149 Å), and is 9.7 Å thick, with its lowest 50% of atoms held. In rev-vdW-DF2 its surface energy is 8% above that of the lowest face that was tried, (110). In rev-vdW-DF2's tests of this slab with Cl, CO and an adatom, a finer k-mesh than the energies' moved an energy of adsorption by up to 0.03 eV (1.5%), a wider cell (where the site was the same) by 0.010 eV (0.6%), and more held layers by 0.06 eV (3.7%), where the percentages are of those energies' mean size.", "method": "Plane-wave PAW DFT. rev-vdW-DF2 made the structures and vibrations, from starts that learned potentials proposed, and r²SCAN+rVV10, optB88-vdW and RPBE are single points on those structures. optB88-vdW is close kin to rev-vdW-DF2, so their agreement shows little, and RPBE has no dispersion, so it binds large fragments too weakly. A star marks what is adsorbed. Each fragment is alone in its cell on a clean face, where a film that grows is crowded and rough. Energies are electronic, with no zero-point energy unless they say so. The slab is Mo84, with its lowest 42 atoms held, in a cell of 1.20 nm² by 25 Å, with a dipole correction. Its k-mesh is 2×2 shifted for structures and 3×3 shifted for energies, which are extrapolated from a Gaussian smearing of 0.2 eV. Each energy had a search for lower electronic states. rev-vdW-DF2's also tested for a magnet, and the other methods have spin only where it found one. Free molecules and solids were relaxed in rev-vdW-DF2 too, in cells and meshes of their own, and each method has one cutoff for them and the slab. Atoms count as bonded within 1.22 times the sum of their covalent radii plus 0.1 Å, and hollows of different stacking aren't told apart. Wavenumbers are with the slab held still, so by the reduced mass the stretch of a bond to one of its atoms is too low, by up to about half where that atom is much the lighter.", "search": "The learned potential PET-MAD relaxed 112 starts, which were made by docking it at random sites. It then tried 96 changes to the lowest. Another learned potential relaxed 144 more starts. DFT relaxed 5 of the proposed structures.", "known_errors": ["Against 9 binding energies of H, O and small molecules on Ru, Rh and Ir, derived from measurements, the mean absolute error was 0.33 eV (29% of the mean size) in rev-vdW-DF2, 0.49 (43%) in r²SCAN+rVV10, 0.33 (29%) in optB88-vdW and 0.29 (25%) in RPBE. In rev-vdW-DF2, all of them were too strong. RPBE's error is mostly that of NH₃ and two alkanes, which it binds too weakly or not at all. In rev-vdW-DF2, 7 differences between them of over 0.2 eV (0.61 on average) were 25% off, and 100% had the right sign. So rev-vdW-DF2 missed our pass mark (0.2 eV and 25%, with differences under 50% off and 85% right in sign). Trends between faces are barely tested. No measured case had a halogen, a precursor or a large ligand, or was on Mo or a compound.", "A random 75 early fragments were searched again, about three times as hard and from another seed. In rev-vdW-DF2 that found a state over 0.1 eV lower (3% of a mean formation energy) in 6 of them, by at most 0.8 eV. The larger ones among them had had about 50 to 65 starts on PET-MAD, where later ones have 112."], "first_starts_that_became_something_else_on_PET-MAD": {"cyclo[C(CHC)CCHCHCHCH]* + H*": 5, "cyclo[C(CHC)CHCHCCHCH]* + H*": 4, "cyclo[C(CHC)CHCCHCHCH]* + H*": 4, "cyclo[C(CC)CHCHCHCHCH]* + H*": 2, "others": 5}, "formation_energy_eV": {"reaction": "8 CH4(g) → cyclo[C(CHC)CHCHCHCHCH]* + 13 H2(g)", "rev-vdW-DF2": 6.26, "r²SCAN+rVV10": 7.22, "optB88-vdW": 6.38, "RPBE": 9.05, "range": "2.79 eV, 39% of their mean size (0.96 eV without RPBE)", "signs": "agree"}, "in_rev-vdW-DF2": {"bonded": "C to 4 Mo; C to 1 Mo (×7)", "bonds_to_the_slab_Å": {"C1–Mo(s)": [2.1, 2.18, 2.22, 2.23], "C2–Mo(s)": [2.28], "C4–Mo(s)": [2.34], "C5–Mo(s)": [2.35], "C7–Mo(s)": [2.38], "C9–Mo(s)": [2.38], "C11–Mo(s)": [2.37], "C13–Mo(s)": [2.35]}, "own_bonds_Å": {"C1–C2": 1.45, "C2–C4": 1.5, "C4–C5": 1.43, "C5–C7": 1.42, "C7–C9": 1.41, "C9–C11": 1.42, "C4–C13": 1.43, "C11–C13": 1.42}, "bader_charge_e": -1.59, "bader_charges_e": {"C1": -0.92, "C2": -0.2, "C4": -0.07, "C5": -0.15, "C7": -0.1, "C9": -0.11, "C11": -0.1, "C13": -0.15}, "work_function_eV": {"clean": 4.27, "with_it": 3.84}, "d_band_centre_of_the_bonded_atoms_when_clean_eV": -0.15, "largest_move_of_a_slab_atom_Å": 0.26, "wavenumbers_cm-1": "87 152 157 234 268 292 328 391 400 455 481 520 573 592 641 731 747 782 791 820 848 882 968 985 1017 1106 1116 1120 1153 1243 1259 1353 1377 1415 1452 1467 2910 3004 3012 3065 3074 3084", "poses_and_their_eV_above_it_on_the_structures_mesh": [["C to 4 Mo; C to 1 Mo (×7)", 0.0], ["C to 4 Mo; C to 1 Mo (×4); C to 2 Mo (×2); H to 1 Mo", 0.24], ["C to 4 Mo; C to 1 Mo (×4); C to 2 Mo (×2); H to 1 Mo", 0.29], ["C to 4 Mo; C to 1 Mo (×3); C to 2 Mo (×2)", 0.38]], "structure_Å": "C1 0.00 0.00 0.49; C2 0.44 -0.73 1.66; H3 -0.20 -0.69 2.56; C4 1.90 -0.74 1.95; C5 2.61 0.50 2.06; H6 2.05 1.44 2.07; C7 4.02 0.53 2.23; H8 4.54 1.49 2.29; C9 4.76 -0.68 2.30; H10 5.84 -0.66 2.44; C11 4.07 -1.92 2.22; H12 4.62 -2.85 2.26; C13 2.66 -1.94 2.06; H14 2.12 -2.90 2.05; Mo(s) 1.03 -0.22 -1.46; Mo(s) -1.70 0.31 -0.71; Mo(s) -0.55 -2.08 0.11; Mo(s) 0.13 2.17 0.01; Mo(s) 3.53 -0.70 0.26"}, "run_times": ["a search for a fragment's poses with the learned potential PET-MAD (98 atoms): 796 s on 16 vCPUs (Intel Xeon).", "relaxations with a learned potential, and not DFT (98 atoms): 32 s on one shared H100.", "rev-vdW-DF2 relaxation of a slab, 6 runs (84 to 98 atoms): 71 to 524 s each on 16 vCPUs (AMD EPYC, Intel Xeon).", "rev-vdW-DF2 single point on a slab, with a search for lower electronic states, 3 runs (84 to 98 atoms): 55 to 1,364 s each on 16 vCPUs (AMD EPYC, Intel Xeon).", "r²SCAN+rVV10 single point on a slab, with a search for lower electronic states, 2 runs (84 to 98 atoms): 183 to 460 s each on 16 vCPUs (AMD EPYC, Intel Xeon).", "optB88-vdW single point on a slab, with a search for lower electronic states, 2 runs (84 to 98 atoms): 81 to 89 s each on 16 vCPUs (AMD EPYC, Intel Xeon).", "RPBE single point on a slab, with a search for lower electronic states, 2 runs (84 to 98 atoms): 90 to 168 s each on 16 vCPUs (AMD EPYC, Intel Xeon).", "rev-vdW-DF2 force constants of an adsorbate by finite differences in the DFT code, 3 runs (98 atoms): 811 to 1,856 s each on 16 vCPUs (AMD EPYC, Intel Xeon)."]}